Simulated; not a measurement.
{"material": "Fm-3m Rh(100) on Pm-3m LuMg(100)", "family": "joints between two conductors", "design": {"substrate": "LuMg", "film": "Rh", "fit": 1}, "method": "One abrupt interface between two stoichiometric slabs in vacuum, at 0 K, with the film strained to the substrate. Indices are on the axes of each space group's standard setting. Each crystal was relaxed beforehand in r²SCAN+rVV10 in VASP. The learned potential PET-MAD ranked its faces and endings, and with D3 chose the arrangement, and but for magnetic metals and some other magnets set the film's thinning and inner displacements and each slab's far face, which DFT holds as they are. r²SCAN+rVV10 in our DFT code (PAW, 480 eV, dipole correction) relaxed up to 6 Å on each side of the interface, and the same atoms of each slab alone, for up to three pairs of endings. The values are those of the pair with the highest work of separation less the cost of its two cuts, which is the potential's less what the bare slabs gain in DFT.", "check_against_measurements": {"summary": "The works were compared with published values for 30 pairs. The 6 pairs of solid elements, whose values rest on estimated surface energies, were 0.27 J/m² off (root mean square), but the 24 of a metal on a carbide, nitride or boride, mostly measured as liquid drops and then raised by 28% (the median by which the solid metals' calculated surface energies exceed their liquids' measured surface tensions), were 1.3 J/m² too high on average, and their differences hardly beat predicting none (1.15 against 1.26 J/m²). The work functions of 41 faces, nearly all of elements, were 0.31 eV off, and 0.11 eV too low on average. Works between other compounds, and the distance, are unchecked. About a fifth of the library was added after this comparison: most of its magnets, ordered alloys and semimetals, every crystal of over 24 atoms, and those with Pr, Nd or a noble gas.", "properties": {"work of separation": {"bar": "missed, with an error in a change of 1.18 J/m², against a bar of 0.45 and 1.44 for predicting no change", "least_change_taken_as_resolved": "1.45 J/m²"}, "contact potential": {"bar": "missed, with an error in a change of 0.41 eV, against a bar of 0.30 and 0.82 for predicting no change", "least_change_taken_as_resolved": "0.45 eV"}}}, "known_limit": "Where our DFT code holds a lanthanide's 4f shell in the core, it uses pslibrary's PAW files with an added f projector. That projector was set by agreement with VASP, so a repeat in VASP isn't wholly independent.", "warnings": ["The 4f electrons of Lu are held in the core, as for a trivalent atom, by pslibrary's PAW files with an added f projector that was set by agreement with VASP.", "Nothing tests how far the two crystals would react in time, or whether this interface could be grown. Other faces, endings or oxygen contents can give very different values."], "substrate": {"formula": "LuMg", "space_group": "Pm-3m", "lattice_lengths_A": [3.71, 3.71, 3.71], "face": "(100)", "cells_in_the_ending": 1, "outer_planes_before_relaxing": "Lu, Mg at 1.9 Å", "on_the_relaxed_bare_face": "each element's outermost atom lies at a depth of 0.0 Å for Lu and 1.8 Å for Mg", "bare_work_function_eV": 3.22}, "film": {"formula": "Rh", "space_group": "Fm-3m", "lattice_lengths_A": [3.795, 3.795, 3.795], "face": "(100)", "cells_in_the_ending": 1, "outer_planes_before_relaxing": "Rh, Rh at 1.9 Å", "note": "The lattice lengths are the unstrained crystal's, and the bare levels the strained film's.", "bare_work_function_eV": 5.18}, "fit": "2 cells of Rh(100) on 1 of LuMg(100), with [010] along [010], in 13.8 Å² and 22 atoms; the film is strained by −2.2% and −2.2% in the plane and +2.0% along its normal", "values": {"work_of_separation_J_per_m2": 5.06, "shortest_distance_across_A": 2.71, "contact_potential_eV": 1.96}, "standard_errors": {}, "definitions": {"work_of_separation_J_per_m2": "The energy to part the interface into two relaxed slabs, with the film still strained.", "shortest_distance_across_A": "The shortest distance between an atom of the substrate and one of the film.", "contact_potential_eV": "The film's work function less the substrate's, on the bare faces that join."}, "search": ["the learned potential PET-MAD, with D3's dispersion, relaxed 32 placings of 2 pairs of endings, and has a work of separation of 5.02 J/m² for this one", "LuMg ends, before relaxing and in one cell of its face, in Lu, Mg at 1.9 Å"], "other_endings": ["in the same DFT with LuMg ending in Mg, Lu at 1.9 Å, which ranks 1.20 J/m² behind: contact potential +1.63 eV and work of separation 3.84 J/m², with a bare work function of 3.55 eV for LuMg and Rh–Mg nearest across (its joined cell's furthest atom, of Mg, moved 0.63 Å)"], "bonding": "shortest distance across 2.71 Å (Rh–Lu, the film's atom first); contacts within 1.17 times their covalent radii and 0.7 Å of both atoms' shortest: Rh–Lu 29.1 per nm² at 2.71–2.72 Å", "structure": {"cell_A": [[3.71, 0.0, 0.0], [0.0, 3.71, 0.0], [0.0, 0.0, 40.32]], "symbols": "Mg Lu Mg Lu Mg Lu Mg Lu Rh Rh Rh Rh Rh Rh Rh Rh Rh Rh Rh Rh Rh Rh", "substrate_atoms": 8, "positions_from_the_learned_potential_A": [[1.86, 1.85, 6.91], [0.0, 3.71, 8.81], [1.86, 1.85, 10.66], [0.0, 0.0, 12.47], [1.85, 1.85, 14.33], [3.7, 0.0, 16.14], [1.85, 1.85, 17.94], [3.7, 0.0, 19.91], [3.69, 1.85, 33.41], [3.69, 3.71, 31.55], [3.69, 1.85, 29.62], [3.69, 3.71, 27.69], [3.69, 1.85, 25.77], [3.69, 3.71, 23.87], [3.69, 1.85, 21.92], [1.84, 3.71, 33.41], [1.84, 1.85, 31.55], [1.84, 3.71, 29.62], [1.84, 1.85, 27.69], [1.84, 3.71, 25.77], [1.84, 1.85, 23.81], [1.84, 3.71, 21.92]], "relaxed_positions_A": [[1.86, 1.85, 6.91], [0.0, 3.71, 8.81], [1.86, 1.85, 10.66], [0.0, 0.0, 12.47], [1.85, 1.85, 14.33], [3.71, -0.0, 16.15], [1.85, 1.85, 17.94], [3.7, -0.0, 19.93], [3.7, 1.85, 33.44], [3.7, 3.71, 31.58], [3.7, 1.85, 29.65], [3.7, 3.71, 27.72], [3.7, 1.85, 25.79], [3.7, 3.71, 23.9], [3.7, 1.85, 21.91], [1.84, 3.71, 33.44], [1.84, 1.85, 31.58], [1.84, 3.71, 29.65], [1.84, 1.85, 27.72], [1.84, 3.71, 25.79], [1.84, 1.85, 23.82], [1.84, 3.71, 21.91]], "largest_force_eV_per_A": 0.022}, "run_times": ["structure search with the learned potential PET-MAD and D3 (22 atoms): 62 s on 16 vCPUs (Intel Xeon).", "r²SCAN+rVV10 relaxation of a slab in our DFT code, 4 runs (8 to 22 atoms): 18 to 168 s each on 16 vCPUs (AMD EPYC, Intel Xeon).", "r²SCAN+rVV10 single point of a slab in our DFT code, 4 runs (8 to 22 atoms): 16 to 86 s each on 16 vCPUs (AMD EPYC, Intel Xeon).", "r²SCAN+rVV10 relaxation of a slab in our DFT code (14 atoms): 28 s on 16 vCPUs (Intel Xeon).", "r²SCAN+rVV10 single point of a slab in our DFT code (14 atoms): 25 s on 16 vCPUs (Intel Xeon)."]}